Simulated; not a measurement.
{"material": "amorphous SiO₂/largely crystalline HfO₂ with an oxide layer of 75% Cs and 25% Pb", "family": "dipole layers between amorphous silica and largely crystalline hafnia", "design": {"dopant": "Cs", "codopant": "Pb", "share": 25}, "added_cations_1e14_per_cm2": {"Cs": 5.44, "Pb": 1.81}, "method": "Learned potentials made this structure. NEP89 quenched the two films, and PET-MAD relaxed them, and then, with every mass set to 25 u, melted the middle of the stack at 5000 K, held it at 3200 K for 4.5 ps, cooled it to 1400 K in 9 ps and then to 100 K, and relaxed it. r²SCAN at 500 eV (PAW, Γ point, dipole correction) then relaxed it for up to 12 steps, towards 0.12 eV/Å. Atoms tagged 0 stayed where the potentials put them, and those tagged 2 moved as one body. The undoped stacks' and crystalline oxides' values were calculated beforehand in the DFT code, with the same PAW files. A threshold shift is the vacuum step of a blank, which is the same stack with a layer of HfO₂, less this stack's.", "check_against_measurements": "This method missed its check: for six elements, differences between mean shifts were 0.32 V off, where 0.25 was allowed and predicting no change gives 0.44. That supports a large change's direction, and not its size. The other quantities are unchecked. No measured shift was compared for Cs. No measured shift was compared for Pb.", "limits": "There is no silicon channel, gate metal or fixed charge, and the layer was put at the interface by hand. The potentials have no explicit long-range electrostatics. PET-MAD's energies favour large dipoles more than r²SCAN's do, so it probably exaggerates differences between layers. The slab's free faces can set its gap. The melt's height is fixed by an assumed volume for each oxide, which the added thickness mostly repeats.", "note": "This is one small glass. Its step scatters from glass to glass by 0.6 to 1.2 V, depending on the layer, so only the mean of many is a prediction. A state's shares are as the DFT code divides it among the atoms, and another division would give other shares.", "zero_of_the_shifts": "The blank only adds HfO₂ to HfO₂, which should shift nothing, yet its vacuum step lies 0.26 ± 0.05 V from that of the stack with no layer, for an unknown cause. So the zero of these shifts is unsure by about that much, and those from the blank were mostly more negative than the measured ones.", "threshold_shift_of_all_cells_V": {"mean": -2.036, "standard_error": 0.105, "cells": 127, "mean_from_the_stack_with_no_layer": -1.767}, "r2SCAN": {"vacuum_step_hafnia_less_silica_eV": 0.741, "slab_gap_eV": 0.52, "highest_filled_state_shares": {"Si": 0.02, "O": 0.3, "Hf": 0.0, "Cs": 0.03, "Pb": 0.65}, "lowest_empty_state_shares": {"Si": 0.07, "O": 0.4, "Hf": 0.0, "Cs": 0.01, "Pb": 0.52}, "threshold_shift_V": -2.716, "largest_force_left_eV_per_angstrom": 0.203, "dopants": {"Cs": {"effective_coordination_number": 6.13, "oxygen_bond_angstrom": 3.094, "share_of_its_oxygens_on_Si": 0.32, "share_of_its_oxygens_on_Hf": 0.68}, "Pb": {"effective_coordination_number": 4.27, "oxygen_bond_angstrom": 2.648, "share_of_its_oxygens_on_Si": 0.7, "share_of_its_oxygens_on_Hf": 0.3}}, "Si_O_Si_bridges": 47, "oxygens_on_one_Si": 2, "O_O_bonds": 1}, "structure_from_the_learned_potentials": {"cell_angstrom": [10.5, 10.5, 31.0], "elements": "Si Si O O O Si O Si Si O O Si O O Si O O O O O O Si O O Si Si Si Si O O O Si O O O O Si O Si O O O O O Si O O O Si O O Si O Si O O Si O O O Si O Si O O O O O Si O Si O O O O Hf O Hf O Hf O O Hf O Hf Hf O O Hf O O O Hf O Hf O Hf O O O Hf O Hf O Hf Hf O Hf O O O O O O O O O O O O Hf O O O O Hf Hf O O Hf O O O Hf Hf Hf O Hf O O Hf O O O O Cs O Cs Cs Pb Cs Cs O O Pb Cs O", "tags": "0110110001000111101101101011110110011101111111001001001110100000110001002121111122221222211212122111112211122121112121212212121212222122211122111111111111111", "positions_angstrom": [[5.265, 9.789, 6.539], [7.54, 5.789, 9.535], [2.164, 4.238, 15.709], [4.364, 3.748, 6.944], [8.64, 5.412, 10.684], [1.633, 4.379, 14.274], [2.082, 4.79, 7.595], [4.171, 7.804, 8.552], [0.012, 1.104, 7.266], [3.445, 9.638, 12.295], [4.382, 6.175, 8.272], [0.307, 8.926, 6.274], [2.952, 1.602, 7.749], [9.311, 1.495, 13.214], [1.245, 6.583, 12.39], [8.094, 3.702, 13.453], [7.957, 7.77, 12.36], [5.263, 8.869, 7.917], [9.942, 3.375, 11.533], [9.409, 9.943, 11.945], [6.665, 4.502, 9.065], [6.59, 7.014, 11.901], [1.78, 2.924, 9.501], [0.81, 10.486, 6.378], [10.301, 0.188, 13.184], [8.231, 9.89, 6.511], [3.847, 8.185, 11.705], [9.326, 8.342, 11.691], [4.429, 3.91, 10.888], [1.215, 0.614, 12.46], [0.596, 0.721, 8.764], [6.724, 3.953, 12.649], [0.238, 3.497, 14.066], [3.448, 6.298, 5.903], [4.139, 8.991, 5.613], [1.117, 5.885, 13.818], [2.696, 0.502, 11.854], [6.81, 3.111, 11.198], [2.056, 1.378, 9.082], [5.304, 7.868, 12.369], [0.165, 7.787, 12.352], [10.316, 9.896, 14.51], [6.512, 5.549, 12.565], [5.337, 3.402, 13.306], [10.105, 4.705, 10.628], [3.649, 1.726, 12.322], [1.498, 8.148, 5.483], [10.365, 4.466, 9.071], [9.564, 3.068, 13.085], [6.758, 9.815, 5.853], [2.825, 8.132, 7.694], [5.74, 3.5, 9.975], [8.307, 6.558, 8.364], [2.994, 7.885, 6.086], [3.968, 8.139, 10.107], [2.735, 0.51, 10.236], [3.963, 3.317, 12.378], [8.932, 0.849, 6.903], [2.75, 7.112, 12.177], [9.318, 9.075, 5.585], [3.603, 5.219, 7.164], [0.397, 2.699, 7.156], [4.455, 2.186, 7.551], [5.073, 0.924, 6.714], [6.552, 6.844, 10.291], [0.812, 5.612, 11.171], [5.297, 2.321, 8.95], [10.45, 8.149, 7.693], [1.056, 3.74, 8.264], [9.295, 8.228, 10.093], [9.045, 8.014, 8.522], [8.076, 9.159, 7.944], [2.217, 5.661, 25.457], [0.473, 9.423, 19.802], [9.213, 5.661, 25.453], [0.597, 0.212, 21.361], [0.2, 1.694, 20.16], [0.372, 5.703, 21.155], [2.71, 4.057, 13.018], [5.958, 8.005, 19.017], [9.206, 2.851, 25.513], [2.212, 0.41, 25.463], [0.464, 1.702, 25.091], [0.468, 0.449, 23.507], [7.54, 8.808, 21.51], [9.219, 9.54, 23.993], [9.218, 0.412, 25.465], [0.463, 3.175, 23.705], [3.965, 6.951, 25.089], [6.481, 3.79, 18.689], [9.952, 8.62, 17.214], [5.714, 8.1, 25.516], [7.455, 5.522, 21.309], [5.71, 0.41, 25.449], [9.437, 8.151, 19.019], [7.472, 0.443, 23.507], [2.216, 4.288, 23.986], [9.192, 4.574, 21.867], [0.518, 4.33, 19.76], [2.33, 1.491, 21.582], [2.24, 8.21, 19.913], [4.19, 6.904, 19.664], [9.21, 4.286, 23.987], [7.451, 5.697, 23.507], [1.854, 2.913, 20.216], [4.003, 0.297, 21.397], [7.283, 4.576, 19.554], [5.708, 4.29, 23.99], [2.217, 2.853, 25.514], [5.648, 4.653, 21.824], [2.215, 8.103, 25.515], [9.271, 9.791, 21.903], [2.26, 9.483, 21.767], [6.367, 7.233, 21.017], [7.469, 8.421, 23.704], [2.664, 10.382, 16.095], [5.71, 5.658, 25.468], [7.574, 7.172, 18.254], [3.953, 0.441, 23.502], [3.599, 4.13, 19.653], [5.716, 9.532, 23.986], [5.707, 2.851, 25.514], [2.473, 8.501, 17.951], [3.966, 8.417, 23.696], [5.257, 8.931, 17.407], [3.96, 1.701, 25.083], [3.852, 5.511, 21.166], [3.962, 3.165, 23.688], [5.756, 9.716, 21.904], [7.464, 6.95, 25.091], [0.468, 8.421, 23.694], [0.469, 5.698, 23.502], [7.457, 3.171, 23.694], [4.787, 2.596, 18.908], [0.468, 6.954, 25.085], [2.216, 9.539, 23.988], [3.969, 5.694, 23.505], [3.725, 10.273, 17.75], [0.478, 6.908, 19.404], [2.866, 1.694, 18.8], [7.46, 1.704, 25.085], [9.22, 8.101, 25.517], [2.155, 4.323, 21.815], [2.179, 6.755, 21.334], [3.922, 9.605, 19.762], [7.727, 8.407, 15.585], [5.119, 1.694, 20.562], [5.201, 0.579, 14.699], [0.224, 1.173, 17.204], [1.392, 8.477, 15.98], [9.403, 4.821, 17.451], [7.92, 1.948, 20.87], [7.569, 9.323, 19.614], [5.096, 1.299, 17.447], [8.059, 0.727, 10.433], [4.065, 5.79, 16.98], [8.928, 7.101, 21.024]]}, "structure_after_r2SCAN": {"cell_angstrom": [10.5, 10.5, 31.0], "elements": "Si Si O O O Si O Si Si O O Si O O Si O O O O O O Si O O Si Si Si Si O O O Si O O O O Si O Si O O O O O Si O O O Si O O Si O Si O O Si O O O Si O Si O O O O O Si O Si O O O O Hf O Hf O Hf O O Hf O Hf Hf O O Hf O O O Hf O Hf O Hf O O O Hf O Hf O Hf Hf O Hf O O O O O O O O O O O O Hf O O O O Hf Hf O O Hf O O O Hf Hf Hf O Hf O O Hf O O O O Cs O Cs Cs Pb Cs Cs O O Pb Cs O", "tags": "0110110001000111101101101011110110011101111111001001001110100000110001002121111122221222211212122111112211122121112121212212121212222122211122111111111111111", "positions_angstrom": [[5.265, 9.789, 6.539], [7.561, 5.77, 9.552], [2.315, 4.043, 15.642], [4.364, 3.748, 6.944], [8.662, 5.37, 10.685], [1.739, 4.334, 14.234], [2.082, 4.79, 7.595], [4.171, 7.804, 8.552], [0.012, 1.104, 7.266], [3.478, 9.623, 12.267], [4.382, 6.175, 8.272], [0.307, 8.926, 6.274], [2.952, 1.602, 7.749], [9.527, 1.413, 13.444], [1.206, 6.518, 12.417], [8.125, 3.556, 13.49], [7.896, 7.864, 12.367], [5.263, 8.869, 7.917], [9.899, 3.253, 11.535], [9.606, 9.913, 12.035], [6.665, 4.502, 9.065], [6.591, 7.006, 11.932], [1.796, 2.931, 9.488], [0.81, 10.486, 6.378], [10.561, 0.155, 13.194], [8.231, 9.89, 6.511], [3.829, 8.159, 11.692], [9.302, 8.376, 11.709], [4.478, 3.916, 10.887], [1.346, 0.771, 12.362], [0.596, 0.721, 8.764], [6.796, 3.938, 12.671], [0.273, 3.603, 14.016], [3.448, 6.298, 5.903], [4.139, 8.991, 5.613], [1.321, 5.898, 13.893], [2.826, 0.526, 11.814], [6.838, 3.128, 11.217], [2.056, 1.378, 9.082], [5.216, 7.704, 12.408], [-0.014, 7.562, 12.413], [10.94, 9.848, 14.459], [6.674, 5.544, 12.619], [5.387, 3.451, 13.336], [10.094, 4.594, 10.653], [3.832, 1.695, 12.292], [1.498, 8.148, 5.483], [10.365, 4.466, 9.071], [9.62, 2.969, 13.115], [6.758, 9.815, 5.853], [2.825, 8.132, 7.694], [5.787, 3.48, 9.988], [8.307, 6.558, 8.364], [2.994, 7.885, 6.086], [4.004, 8.136, 10.094], [2.82, 0.53, 10.192], [4.053, 3.293, 12.373], [8.932, 0.849, 6.903], [2.624, 7.166, 12.039], [9.318, 9.075, 5.585], [3.603, 5.219, 7.164], [0.397, 2.699, 7.156], [4.455, 2.186, 7.551], [5.073, 0.924, 6.714], [6.565, 6.802, 10.322], [0.808, 5.441, 11.278], [5.297, 2.321, 8.95], [10.45, 8.149, 7.693], [1.056, 3.74, 8.264], [9.296, 8.244, 10.097], [9.045, 8.014, 8.522], [8.076, 9.159, 7.944], [3.56, 5.237, 25.486], [1.802, 8.987, 19.839], [10.555, 5.236, 25.483], [1.932, -0.227, 21.394], [1.524, 1.272, 20.222], [1.681, 5.277, 21.136], [2.752, 3.99, 12.958], [7.295, 7.513, 19.0], [10.548, 2.427, 25.542], [3.554, -0.014, 25.492], [1.806, 1.278, 25.12], [1.81, 0.024, 23.537], [8.879, 8.334, 21.532], [10.562, 9.116, 24.023], [10.56, -0.012, 25.494], [1.806, 2.751, 23.734], [5.307, 6.526, 25.118], [7.855, 3.27, 18.721], [11.226, 8.379, 17.247], [7.057, 7.676, 25.546], [8.777, 5.065, 21.354], [7.053, -0.014, 25.479], [10.752, 7.758, 19.006], [8.815, 0.019, 23.536], [3.558, 3.864, 24.015], [10.533, 4.134, 21.882], [1.889, 3.925, 19.736], [3.691, 1.043, 21.568], [3.541, 7.789, 19.886], [5.518, 6.461, 19.642], [10.553, 3.862, 24.017], [8.793, 5.273, 23.536], [3.185, 2.476, 20.235], [5.342, -0.175, 21.426], [8.51, 4.168, 19.602], [7.05, 3.866, 24.019], [3.56, 2.428, 25.543], [6.975, 4.213, 21.876], [3.557, 7.678, 25.544], [10.602, 9.348, 21.924], [3.599, 9.038, 21.8], [7.693, 6.77, 21.017], [8.812, 7.997, 23.734], [3.886, 10.056, 16.123], [7.053, 5.234, 25.497], [8.932, 6.745, 18.241], [5.295, 0.017, 23.531], [4.974, 3.69, 19.696], [7.058, 9.108, 24.015], [7.05, 2.426, 25.543], [3.733, 8.055, 17.889], [5.308, 7.993, 23.726], [6.545, 8.476, 17.442], [5.302, 1.277, 25.112], [5.189, 5.078, 21.185], [5.304, 2.741, 23.718], [7.083, 9.25, 21.923], [8.807, 6.526, 25.12], [1.81, 7.997, 23.724], [1.812, 5.274, 23.531], [8.8, 2.746, 23.724], [6.106, 2.139, 18.897], [1.81, 6.53, 25.114], [3.559, 9.114, 24.017], [5.312, 5.27, 23.535], [5.042, 9.845, 17.716], [1.765, 6.489, 19.364], [4.157, 1.352, 18.742], [8.803, 1.28, 25.114], [10.562, 7.676, 25.546], [3.504, 3.898, 21.832], [3.495, 6.322, 21.284], [5.137, 9.224, 19.728], [8.937, 8.025, 15.542], [6.442, 1.194, 20.521], [6.066, 0.405, 14.331], [1.475, 0.984, 17.067], [2.569, 8.229, 15.965], [10.429, 4.348, 17.465], [9.231, 1.502, 20.918], [8.876, 8.864, 19.642], [6.381, 0.87, 17.402], [7.734, 0.614, 10.335], [4.476, 5.188, 17.113], [10.262, 6.654, 21.055]]}, "run_times": ["melt and quench of 2 cells with the learned potential PET-MAD, 64 runs (157 atoms): 2,016 to 4,639 s each on 4 vCPUs (AMD EPYC, Intel Xeon).", "r²SCAN relaxation, 127 runs (157 atoms): 111 to 1,214 s each on 16 vCPUs (AMD EPYC, Intel Xeon).", "HSE06 single point, 4 runs (157 atoms): 427 to 659 s each on 16 vCPUs (AMD EPYC)."]}